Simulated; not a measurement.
{"formula": "RaSbO2Br", "space_group": "Cmcm", "property": "Mössbauer parameters", "of": {"nucleus": "121Sb"}, "method": {"name": "r²SCAN", "program": "dft", "known_error": "In our tests its isomer shifts missed 16 measured ones by 0.5 mm/s on average, and its quadrupole couplings missed 83 measured ones of various elements, three of them Sb's, by 10% in the median."}, "notes": ["The parameters are for atoms at rest. Velocities are for the γ ray of 37.13 keV. The coupling is eQVzz, for the ground level's tabulated quadrupole moment Q of −543 mb (Stone, IAEA, INDC(NDS)-0833, 2021).", "The isomer shift is against InSb, from the density at the nucleus by a straight line that is fitted to the measured shifts of 16 sites. In our tests that line put InSb itself at +0.47 mm/s, and not at zero. How well it ranks similar crystals hasn't been tested.", "Spin–orbit coupling is left out, which can move the gradients at and beside Sb. In our tests it moved some heavy elements' by next to nothing, and Bi's in Bi₂Se₃ by over half.", "The remaining notes are on the crystal's structure and ground state.", "Nearly all the compounds of Ra from which the hull is built are copies of like elements' compounds, so a missing competing phase is likelier than usual.", "The gap in r²SCAN is typically 20 to 30% too narrow, by our tests."], "values": {"sites": {"Sb": {"isomer_shift_mm_per_s": -2.82, "quadrupole_coupling_mm_per_s": 12.42, "Vzz_1e21_V_per_m2": -28.3, "asymmetry": 0.3, "Vzz_axis": "along b"}}}, "structure": {"cell": {"a": 6.065, "b": 14.055, "c": 5.615}, "sites": [["Ra", "4c", 0, 0.1209, 0.25], ["Sb", "4c", 0, 0.4372, 0.25], ["O", "8e", 0.2895, 0, 0], ["Br", "4c", 0, 0.7474, 0.25]], "relaxed_in": "r²SCAN", "starting_structure": "a guess, made by putting other elements into another crystal's structure, with its cell estimated from like compounds, by learned potentials and a fit to DFT's volumes"}, "ground_state": {"method": "r²SCAN", "program": "dft", "energy_above_hull_meV_per_atom": 0, "magnetic_order": "none"}, "notes_on_the_results": {"notes": ["By Löwdin's projections, Sb's valence shell holds 1.59 s and 1.96 p electrons, of which the p orbital along the axis of Vzz holds 0.89 electrons, and the two across it 0.53 each on average. These counts move charge from anions to cations, so they compare only between sites with like neighbours, and to about 0.03 electron. In our tests such counts followed large changes of a gradient, but not always those of about 10%. In a few test crystals an s electron was worth about −19 mm/s of shift, and a p electron +1."]}, "run_times": {"this_property": ["r²SCAN single point with electric field gradients (10 atoms, 160 k-points): 28 s on 4 vCPUs (Intel Xeon).", "r²SCAN single point (10 atoms, 160 k-points): 38 s on 4 vCPUs (Intel Xeon).", "Together these used 4.4 vCPU-minutes."]}}